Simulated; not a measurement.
{"material": "amorphous Nb₀.₉Hf₀.₁O₂.₄₅ on 4H-SiC", "family": "amorphous insulators on GaN and silicon carbide", "design": {"channel": "4H-SiC", "host": "Nb", "guest": "Hf", "share": 0.1, "nitrogen": 0}, "what": "one periodic stack of amorphous Nb₀.₉Hf₀.₁O₂.₄₅ and 4H-SiC(0001), with two interfaces", "formula": "Hf3Nb24C120H24O78Si120", "method": "Quenched from the melt with the learned potential PET-MAD, and partly relaxed in r²SCAN with the channel's inner planes held. The barriers use this stack's line-up, HSE06 edges for the channel, and dielectric-dependent PBE0 edges for the vibrating glass. The channel is two mirrored halves, whose backs are capped with hydrogen and face each other across a gap.", "check_against_measurements": {"summary": "Barriers for holes were compared with 18 photoemission values from three groups, mostly of simple oxides on GaN. A change of insulator within one group's values was 0.63 eV off, against 1.03 eV for predicting no change, but among the metal oxides alone it was hardly better than predicting no change. Barriers for electrons failed the same check (1.6 eV off, no better than no change), and oxynitrides, the interface's own dipole and the other properties are unchecked.", "properties": {"barrier for holes": {"bar": "missed, with an error in a change of 0.63 eV, where 0.5 was allowed and predicting no change gives 1.03", "least_change_taken_as_resolved": "0.65 eV"}}, "failed": {"barrier for electrons": "an error in a change of 1.63 eV, against a bar of 0.50 and 1.60 for predicting no change"}}, "known_limit": "Against 12 measured cases on GaN and SiC, ten of this method's conduction edges were within about 0.8 eV, as often high as low. MgO's was about 3 eV too low, and that of an oxide of Al and Ti 1.5 eV too high. So a change in the barrier for electrons between insulators was no better than predicting none.", "caveats": ["By our own rule, a cell is partly crystallised if its cations' strongest Bragg peak is over half a perfect crystal's. Glassy ones have 0.15 to 0.4 of it, and some lie between.", "The hybrid's gaps of these glasses can miss those of real films by about 2 eV either way. Silica's is 9.9 eV against a measured 8.9 (Afanas'ev and Stesmans, 2000), and MgO's barriers on GaN are 2.3 eV for holes and 0.1 for electrons, against a measured 1.2 and 2.8 (Supardan and colleagues, 2019)."], "quench_ps": 13.8, "partly_crystallised": false, "strongest_bragg_peak_of_the_cations": 0.395, "barriers_ev": {"electrons": -0.238, "holes": 2.45}, "r2scan_gap_at_one_k_point_ev": 1.918, "largest_force_left_ev_angstrom": 0.112, "structure_from_learned_potential": {"lattice_angstrom": [[9.228, 5.328, 0.0], [-9.228, 5.328, 0.0], [0.0, 0.0, 50.11]], "sites_fractional": [["Si", 0.9952, 0.4993, 0.5472], ["Si", 0.1623, 0.8384, 0.5481], ["Si", 0.9996, 0.0026, 0.5457], ["Si", 0.1626, 0.3322, 0.5487], ["Si", 0.3345, 0.67, 0.5477], ["Si", 0.3397, 0.1708, 0.5498], ["Si", 0.5083, 0.5071, 0.549], ["Si", 0.669, 0.8345, 0.5461], ["Si", 0.5038, 0.0015, 0.5467], ["Si", 0.6696, 0.3378, 0.5448], ["Si", 0.834, 0.6702, 0.5449], ["Si", 0.8336, 0.1688, 0.5464], ["C", 0.1661, 0.6697, 0.5364], ["C", 0.3351, 0.0025, 0.536], ["C", 0.1713, 0.1696, 0.5357], ["C", 0.3343, 0.501, 0.537], ["C", 0.5008, 0.834, 0.5341], ["C", 0.5001, 0.337, 0.5353], ["C", 0.6667, 0.6689, 0.5334], ["C", 0.8334, 0.0024, 0.5339], ["C", 0.6673, 0.1679, 0.5339], ["C", 0.8348, 0.5039, 0.5329], ["C", 0.0003, 0.8372, 0.5333], ["C", 0.0003, 0.3351, 0.5342], ["Si", 0.1665, 0.6673, 0.4975], ["Si", 0.3334, 0.0007, 0.4974], ["Si", 0.1682, 0.1675, 0.4973], ["Si", 0.3335, 0.5, 0.4977], ["Si", 0.4999, 0.8332, 0.4966], ["Si", 0.4991, 0.334, 0.4972], ["Si", 0.6661, 0.6666, 0.4963], ["Si", 0.8332, 0.0003, 0.4964], ["Si", 0.6668, 0.1665, 0.4964], ["Si", 0.8338, 0.5006, 0.496], ["Si", 0.0003, 0.8341, 0.4962], ["Si", 0.0001, 0.3336, 0.4968], ["C", 0.1667, 0.5, 0.4842], ["C", 0.3333, 0.8333, 0.4842], ["C", 0.1667, 1.0, 0.4842], ["C", 0.3333, 0.3333, 0.4842], ["C", 0.5, 0.6667, 0.4842], ["C", 0.5, 0.1667, 0.4842], ["C", 0.6667, 0.5, 0.4842], ["C", 0.8333, 0.8333, 0.4842], ["C", 0.6667, 1.0, 0.4842], ["C", 0.8333, 0.3333, 0.4842], ["C", 0.0, 0.6667, 0.4842], ["C", 0.0, 0.1667, 0.4842], ["Si", 0.1667, 0.5, 0.4464], ["Si", 0.3333, 0.8333, 0.4464], ["Si", 0.1667, 1.0, 0.4464], ["Si", 0.3333, 0.3333, 0.4464], ["Si", 0.5, 0.6667, 0.4464], ["Si", 0.5, 0.1667, 0.4464], ["Si", 0.6667, 0.5, 0.4464], ["Si", 0.8333, 0.8333, 0.4464], ["Si", 0.6667, 1.0, 0.4464], ["Si", 0.8333, 0.3333, 0.4464], ["Si", 0.0, 0.6667, 0.4464], ["Si", 0.0, 0.1667, 0.4464], ["C", 0.1667, 0.6667, 0.4338], ["C", 0.3333, 0.0, 0.4338], ["C", 0.1667, 0.1667, 0.4338], ["C", 0.3333, 0.5, 0.4338], ["C", 0.5, 0.8333, 0.4338], ["C", 0.5, 0.3333, 0.4338], ["C", 0.6667, 0.6667, 0.4338], ["C", 0.8333, 0.0, 0.4338], ["C", 0.6667, 0.1667, 0.4338], ["C", 0.8333, 0.5, 0.4338], ["C", 0.0, 0.8333, 0.4338], ["C", 0.0, 0.3333, 0.4338], ["Si", 0.1667, 0.6667, 0.3961], ["Si", 0.3333, 0.0, 0.3961], ["Si", 0.1667, 0.1667, 0.3961], ["Si", 0.3333, 0.5, 0.3961], ["Si", 0.5, 0.8333, 0.3961], ["Si", 0.5, 0.3333, 0.3961], ["Si", 0.6667, 0.6667, 0.3961], ["Si", 0.8333, 0.0, 0.3961], ["Si", 0.6667, 0.1667, 0.3961], ["Si", 0.8333, 0.5, 0.3961], ["Si", 0.0, 0.8333, 0.3961], ["Si", 0.0, 0.3333, 0.3961], ["C", 1.0, 0.5, 0.3837], ["C", 0.1667, 0.8333, 0.3837], ["C", 0.0, 0.0, 0.3837], ["C", 0.1667, 0.3333, 0.3837], ["C", 0.3333, 0.6667, 0.3837], ["C", 0.3333, 0.1667, 0.3837], ["C", 0.5, 0.5, 0.3837], ["C", 0.6667, 0.8333, 0.3837], ["C", 0.5, 1.0, 0.3837], ["C", 0.6667, 0.3333, 0.3837], ["C", 0.8333, 0.6667, 0.3837], ["C", 0.8333, 0.1667, 0.3837], ["Si", 1.0, 0.5, 0.3459], ["Si", 0.1667, 0.8333, 0.3459], ["Si", 0.0, 0.0, 0.3459], ["Si", 0.1667, 0.3333, 0.3459], ["Si", 0.3333, 0.6667, 0.3459], ["Si", 0.3333, 0.1667, 0.3459], ["Si", 0.5, 0.5, 0.3459], ["Si", 0.6667, 0.8333, 0.3459], ["Si", 0.5, 1.0, 0.3459], ["Si", 0.6667, 0.3333, 0.3459], ["Si", 0.8333, 0.6667, 0.3459], ["Si", 0.8333, 0.1667, 0.3459], ["C", 0.1667, 0.6667, 0.3333], ["C", 0.3333, 0.0, 0.3333], ["C", 0.1667, 0.1667, 0.3333], ["C", 0.3333, 0.5, 0.3333], ["C", 0.5, 0.8333, 0.3333], ["C", 0.5, 0.3333, 0.3333], ["C", 0.6667, 0.6667, 0.3333], ["C", 0.8333, 0.0, 0.3333], ["C", 0.6667, 0.1667, 0.3333], ["C", 0.8333, 0.5, 0.3333], ["C", 0.0, 0.8333, 0.3333], ["C", 0.0, 0.3333, 0.3333], ["H", 0.1667, 0.6667, 0.312], ["H", 0.3333, 0.0, 0.312], ["H", 0.1667, 0.1667, 0.312], ["H", 0.3333, 0.5, 0.312], ["H", 0.5, 0.8333, 0.312], ["H", 0.5, 0.3333, 0.312], ["H", 0.6667, 0.6667, 0.312], ["H", 0.8333, 0.0, 0.312], ["H", 0.6667, 0.1667, 0.312], ["H", 0.8333, 0.5, 0.312], ["H", 0.0, 0.8333, 0.312], ["H", 0.0, 0.3333, 0.312], ["Si", 0.0014, 0.5056, 0.9989], ["Si", 0.1667, 0.8341, 0.0002], ["Si", 0.001, 0.0044, 0.9999], ["Si", 0.1694, 0.337, 0.9995], ["Si", 0.3322, 0.669, 0.0004], ["Si", 0.3297, 0.1681, 0.9995], ["Si", 0.4987, 0.5077, 0.9987], ["Si", 0.6728, 0.838, 0.9997], ["Si", 0.5007, 0.0039, 0.0016], ["Si", 0.6706, 0.3372, 0.0008], ["Si", 0.8321, 0.665, 0.9991], ["Si", 0.8331, 0.1676, 0.0003], ["C", 0.1669, 0.6687, 0.013], ["C", 0.3322, 0.0025, 0.0126], ["C", 0.1662, 0.1693, 0.013], ["C", 0.3332, 0.5033, 0.0129], ["C", 0.5022, 0.8352, 0.012], ["C", 0.5001, 0.3373, 0.0108], ["C", 0.6679, 0.6689, 0.012], ["C", 0.8355, 0.0034, 0.0132], ["C", 0.6682, 0.17, 0.0135], ["C", 0.8353, 0.5028, 0.013], ["C", 0.9987, 0.8347, 0.0115], ["C", 0.0009, 0.337, 0.0113], ["Si", 0.1664, 0.6666, 0.0503], ["Si", 0.3328, 0.0005, 0.0502], ["Si", 0.1664, 0.1671, 0.0502], ["Si", 0.3332, 0.5004, 0.0502], ["Si", 0.5005, 0.8333, 0.05], ["Si", 0.4998, 0.3343, 0.0495], ["Si", 0.6669, 0.6669, 0.0498], ["Si", 0.8339, 0.0006, 0.0504], ["Si", 0.6673, 0.1675, 0.0506], ["Si", 0.834, 0.5006, 0.0503], ["Si", 0.9994, 0.8334, 0.0497], ["Si", 0.0003, 0.3342, 0.0496], ["C", 0.1667, 0.5, 0.0627], ["C", 0.3333, 0.8333, 0.0627], ["C", 0.1667, 1.0, 0.0627], ["C", 0.3333, 0.3333, 0.0627], ["C", 0.5, 0.6667, 0.0627], ["C", 0.5, 0.1667, 0.0627], ["C", 0.6667, 0.5, 0.0627], ["C", 0.8333, 0.8333, 0.0627], ["C", 0.6667, 1.0, 0.0627], ["C", 0.8333, 0.3333, 0.0627], ["C", 0.0, 0.6667, 0.0627], ["C", 0.0, 0.1667, 0.0627], ["Si", 0.1667, 0.5, 0.1005], ["Si", 0.3333, 0.8333, 0.1005], ["Si", 0.1667, 1.0, 0.1005], ["Si", 0.3333, 0.3333, 0.1005], ["Si", 0.5, 0.6667, 0.1005], ["Si", 0.5, 0.1667, 0.1005], ["Si", 0.6667, 0.5, 0.1005], ["Si", 0.8333, 0.8333, 0.1005], ["Si", 0.6667, 1.0, 0.1005], ["Si", 0.8333, 0.3333, 0.1005], ["Si", 0.0, 0.6667, 0.1005], ["Si", 0.0, 0.1667, 0.1005], ["C", 0.1667, 0.6667, 0.1131], ["C", 0.3333, 0.0, 0.1131], ["C", 0.1667, 0.1667, 0.1131], ["C", 0.3333, 0.5, 0.1131], ["C", 0.5, 0.8333, 0.1131], ["C", 0.5, 0.3333, 0.1131], ["C", 0.6667, 0.6667, 0.1131], ["C", 0.8333, 0.0, 0.1131], ["C", 0.6667, 0.1667, 0.1131], ["C", 0.8333, 0.5, 0.1131], ["C", 0.0, 0.8333, 0.1131], ["C", 0.0, 0.3333, 0.1131], ["Si", 0.1667, 0.6667, 0.1507], ["Si", 0.3333, 0.0, 0.1507], ["Si", 0.1667, 0.1667, 0.1507], ["Si", 0.3333, 0.5, 0.1507], ["Si", 0.5, 0.8333, 0.1507], ["Si", 0.5, 0.3333, 0.1507], ["Si", 0.6667, 0.6667, 0.1507], ["Si", 0.8333, 0.0, 0.1507], ["Si", 0.6667, 0.1667, 0.1507], ["Si", 0.8333, 0.5, 0.1507], ["Si", 0.0, 0.8333, 0.1507], ["Si", 0.0, 0.3333, 0.1507], ["C", 1.0, 0.5, 0.1632], ["C", 0.1667, 0.8333, 0.1632], ["C", 0.0, 0.0, 0.1632], ["C", 0.1667, 0.3333, 0.1632], ["C", 0.3333, 0.6667, 0.1632], ["C", 0.3333, 0.1667, 0.1632], ["C", 0.5, 0.5, 0.1632], ["C", 0.6667, 0.8333, 0.1632], ["C", 0.5, 1.0, 0.1632], ["C", 0.6667, 0.3333, 0.1632], ["C", 0.8333, 0.6667, 0.1632], ["C", 0.8333, 0.1667, 0.1632], ["Si", 1.0, 0.5, 0.201], ["Si", 0.1667, 0.8333, 0.201], ["Si", 0.0, 0.0, 0.201], ["Si", 0.1667, 0.3333, 0.201], ["Si", 0.3333, 0.6667, 0.201], ["Si", 0.3333, 0.1667, 0.201], ["Si", 0.5, 0.5, 0.201], ["Si", 0.6667, 0.8333, 0.201], ["Si", 0.5, 1.0, 0.201], ["Si", 0.6667, 0.3333, 0.201], ["Si", 0.8333, 0.6667, 0.201], ["Si", 0.8333, 0.1667, 0.201], ["C", 0.1667, 0.6667, 0.2136], ["C", 0.3333, 0.0, 0.2136], ["C", 0.1667, 0.1667, 0.2136], ["C", 0.3333, 0.5, 0.2136], ["C", 0.5, 0.8333, 0.2136], ["C", 0.5, 0.3333, 0.2136], ["C", 0.6667, 0.6667, 0.2136], ["C", 0.8333, 0.0, 0.2136], ["C", 0.6667, 0.1667, 0.2136], ["C", 0.8333, 0.5, 0.2136], ["C", 0.0, 0.8333, 0.2136], ["C", 0.0, 0.3333, 0.2136], ["H", 0.1667, 0.6667, 0.2349], ["H", 0.3333, 0.0, 0.2349], ["H", 0.1667, 0.1667, 0.2349], ["H", 0.3333, 0.5, 0.2349], ["H", 0.5, 0.8333, 0.2349], ["H", 0.5, 0.3333, 0.2349], ["H", 0.6667, 0.6667, 0.2349], ["H", 0.8333, 0.0, 0.2349], ["H", 0.6667, 0.1667, 0.2349], ["H", 0.8333, 0.5, 0.2349], ["H", 0.0, 0.8333, 0.2349], ["H", 0.0, 0.3333, 0.2349], ["O", 0.0914, 0.1179, 0.6227], ["O", 0.9272, 0.2821, 0.8075], ["O", 0.8936, 0.8156, 0.6226], ["Nb", 0.5052, 0.8348, 0.6011], ["O", 0.1904, 0.8592, 0.746], ["O", 0.5422, 0.5311, 0.5815], ["O", 0.8064, 0.4292, 0.8742], ["O", 0.1684, 0.822, 0.9678], ["O", 0.6422, 0.0206, 0.681], ["O", 0.2295, 0.0985, 0.9123], ["O", 0.7978, 0.3227, 0.9237], ["Nb", 0.9775, 0.1922, 0.6067], ["O", 0.8343, 0.1681, 0.5793], ["O", 0.2552, 0.0442, 0.848], ["Nb", 0.8312, 0.985, 0.9404], ["O", 0.2036, 0.2947, 0.8625], ["Hf", 0.3841, 0.2634, 0.6812], ["Nb", 0.0456, 0.9408, 0.8342], ["O", 0.357, 0.1734, 0.5832], ["O", 0.8144, 0.5364, 0.6187], ["O", 0.1874, 0.0614, 0.688], ["O", 0.6077, 0.8562, 0.8715], ["Nb", 0.2541, 0.003, 0.7172], ["O", 0.8929, 0.1489, 0.8602], ["O", 0.0742, 0.8494, 0.8036], ["Nb", 0.0704, 0.9395, 0.6074], ["O", 0.1338, 0.3141, 0.5809], ["O", 0.2993, 0.7525, 0.874], ["O", 0.244, 0.9833, 0.6263], ["Nb", 0.1896, 0.1926, 0.9406], ["O", 0.0034, 0.5249, 0.9664], ["O", 0.0821, 0.5736, 0.779], ["Nb", 0.2528, 0.1585, 0.8753], ["O", 0.005, 0.1493, 0.9263], ["O", 0.3068, 0.1636, 0.9672], ["O", 0.4384, 0.8898, 0.6313], ["O", 0.4893, 0.5319, 0.9667], ["O", 0.8229, 0.0531, 0.6311], ["Nb", 0.1748, 0.7853, 0.7808], ["O", 0.4228, 0.1766, 0.7163], ["Hf", 0.8221, 0.9426, 0.873], ["O", 0.0677, 0.3059, 0.7499], ["O", 0.2034, 0.4085, 0.808], ["O", 0.0563, 0.1077, 0.822], ["O", 0.4476, 0.1104, 0.6631], ["O", 0.8305, 0.6794, 0.5769], ["Nb", 0.5644, 0.6497, 0.6643], ["O", 0.0014, 0.6278, 0.916], ["O", 0.969, 0.4841, 0.5791], ["O", 0.3535, 0.6895, 0.5813], ["O", 0.0643, 0.4595, 0.8546], ["O", 0.1315, 0.0699, 0.7389], ["Nb", 0.6501, 0.1528, 0.9445], ["O", 0.6999, 0.8523, 0.9675], ["O", 0.4683, 0.2897, 0.8774], ["Nb", 0.1788, 0.6982, 0.9406], ["O", 0.6802, 0.0178, 0.9244], ["O", 0.4773, 0.7039, 0.9162], ["O", 0.5213, 0.1837, 0.9249], ["O", 0.9447, 0.1261, 0.6973], ["Nb", 0.0485, 0.2828, 0.8404], ["Nb", 0.8121, 0.3822, 0.6054], ["Nb", 0.0977, 0.202, 0.7219], ["O", 0.1859, 0.3408, 0.9671], ["O", 0.6783, 0.3427, 0.5767], ["O", 0.5595, 0.0857, 0.8812], ["O", 0.9534, 0.3354, 0.6234], ["O", 0.3456, 0.8515, 0.7931], ["O", 0.5113, 0.0221, 0.9695], ["Nb", 0.4194, 0.1661, 0.6205], ["O", 0.1953, 0.5423, 0.9257], ["Hf", 0.81, 0.0077, 0.6687], ["Nb", 0.003, 0.5717, 0.8747], ["O", 0.6174, 0.2281, 0.6213], ["O", 0.4481, 0.7322, 0.6714], ["Nb", 0.3709, 0.5511, 0.9381], ["O", 0.3215, 0.6667, 0.9674], ["O", 0.5081, 0.4843, 0.6847], ["O", 0.6131, 0.5472, 0.6371], ["O", 0.8173, 0.1524, 0.9677], ["Nb", 0.6202, 0.2757, 0.8915], ["Nb", 0.8195, 0.5054, 0.9396], ["O", 0.8229, 0.6402, 0.9665], ["O", 0.8173, 0.8728, 0.9118], ["Nb", 0.7011, 0.6553, 0.6065], ["O", 0.6805, 0.4801, 0.9172], ["O", 0.0424, 0.0073, 0.8734], ["O", 0.3295, 0.8467, 0.9233], ["O", 0.6913, 0.3392, 0.968], ["O", 0.9925, 0.0091, 0.5784], ["O", 0.3134, 0.8814, 0.6967], ["O", 0.3814, 0.2856, 0.6406], ["O", 0.0018, 0.0176, 0.9669], ["O", 0.5164, 0.9908, 0.5796], ["Nb", 0.0721, 0.3942, 0.7842], ["Nb", 0.4514, 0.9342, 0.6694], ["O", 0.8446, 0.843, 0.8419], ["O", 0.5885, 0.7488, 0.625], ["O", 0.2558, 0.3252, 0.7028], ["O", 0.6653, 0.829, 0.5793], ["O", 0.139, 0.8542, 0.58], ["Nb", 0.4611, 0.8599, 0.891], ["O", 0.0158, 0.716, 0.8561], ["O", 0.3205, 0.3696, 0.9223], ["O", 0.7413, 0.8011, 0.6763]]}, "structure_after_r2scan": {"lattice_angstrom": [[9.228, 5.328, 0.0], [-9.228, 5.328, 0.0], [0.0, 0.0, 50.11]], "sites_fractional": [["Si", 0.9937, 0.4968, 0.5473], ["Si", 0.1608, 0.8356, 0.5478], ["Si", 0.9982, 0.0001, 0.5458], ["Si", 0.1612, 0.3295, 0.5486], ["Si", 0.3332, 0.6672, 0.5473], ["Si", 0.3385, 0.1673, 0.55], ["Si", 0.5069, 0.5042, 0.5483], ["Si", 0.6681, 0.8325, 0.5456], ["Si", 0.5024, 0.9986, 0.5465], ["Si", 0.6683, 0.3348, 0.5449], ["Si", 0.8329, 0.6679, 0.5449], ["Si", 0.8323, 0.1664, 0.5462], ["C", 0.1647, 0.6671, 0.5364], ["C", 0.3341, 0.9999, 0.536], ["C", 0.1702, 0.1672, 0.5359], ["C", 0.333, 0.4984, 0.5369], ["C", 0.4996, 0.8315, 0.5339], ["C", 0.499, 0.334, 0.5353], ["C", 0.6662, 0.667, 0.5332], ["C", 0.8326, 0.0007, 0.5338], ["C", 0.6661, 0.1656, 0.5338], ["C", 0.8335, 0.5016, 0.533], ["C", 0.9989, 0.835, 0.5333], ["C", 0.9995, 0.3333, 0.5343], ["Si", 0.1661, 0.6668, 0.4974], ["Si", 0.3333, 0.0003, 0.4974], ["Si", 0.1681, 0.167, 0.4974], ["Si", 0.3332, 0.4993, 0.4976], ["Si", 0.4997, 0.8328, 0.4964], ["Si", 0.4989, 0.3333, 0.4971], ["Si", 0.6662, 0.6664, 0.4962], ["Si", 0.8331, 1.0, 0.4963], ["Si", 0.6666, 0.1662, 0.4964], ["Si", 0.8336, 0.5003, 0.4961], ["Si", 0.9999, 0.8337, 0.4962], ["Si", 0.9999, 0.3333, 0.4968], ["C", 0.1667, 0.5, 0.4842], ["C", 0.3333, 0.8333, 0.4842], ["C", 0.1667, 1.0, 0.4842], ["C", 0.3333, 0.3333, 0.4842], ["C", 0.5, 0.6667, 0.4842], ["C", 0.5, 0.1667, 0.4842], ["C", 0.6667, 0.5, 0.4842], ["C", 0.8333, 0.8333, 0.4842], ["C", 0.6667, 1.0, 0.4842], ["C", 0.8333, 0.3333, 0.4842], ["C", 0.0, 0.6667, 0.4842], ["C", 0.0, 0.1667, 0.4842], ["Si", 0.1667, 0.5, 0.4464], ["Si", 0.3333, 0.8333, 0.4464], ["Si", 0.1667, 1.0, 0.4464], ["Si", 0.3333, 0.3333, 0.4464], ["Si", 0.5, 0.6667, 0.4464], ["Si", 0.5, 0.1667, 0.4464], ["Si", 0.6667, 0.5, 0.4464], ["Si", 0.8333, 0.8333, 0.4464], ["Si", 0.6667, 1.0, 0.4464], ["Si", 0.8333, 0.3333, 0.4464], ["Si", 0.0, 0.6667, 0.4464], ["Si", 0.0, 0.1667, 0.4464], ["C", 0.1667, 0.6667, 0.4338], ["C", 0.3333, 0.0, 0.4338], ["C", 0.1667, 0.1667, 0.4338], ["C", 0.3333, 0.5, 0.4338], ["C", 0.5, 0.8333, 0.4338], ["C", 0.5, 0.3333, 0.4338], ["C", 0.6667, 0.6667, 0.4338], ["C", 0.8333, 0.0, 0.4338], ["C", 0.6667, 0.1667, 0.4338], ["C", 0.8333, 0.5, 0.4338], ["C", 0.0, 0.8333, 0.4338], ["C", 0.0, 0.3333, 0.4338], ["Si", 0.1667, 0.6667, 0.3961], ["Si", 0.3333, 0.0, 0.3961], ["Si", 0.1667, 0.1667, 0.3961], ["Si", 0.3333, 0.5, 0.3961], ["Si", 0.5, 0.8333, 0.3961], ["Si", 0.5, 0.3333, 0.3961], ["Si", 0.6667, 0.6667, 0.3961], ["Si", 0.8333, 0.0, 0.3961], ["Si", 0.6667, 0.1667, 0.3961], ["Si", 0.8333, 0.5, 0.3961], ["Si", 0.0, 0.8333, 0.3961], ["Si", 0.0, 0.3333, 0.3961], ["C", 1.0, 0.5, 0.3837], ["C", 0.1667, 0.8333, 0.3837], ["C", 0.0, 0.0, 0.3837], ["C", 0.1667, 0.3333, 0.3837], ["C", 0.3333, 0.6667, 0.3837], ["C", 0.3333, 0.1667, 0.3837], ["C", 0.5, 0.5, 0.3837], ["C", 0.6667, 0.8333, 0.3837], ["C", 0.5, 1.0, 0.3837], ["C", 0.6667, 0.3333, 0.3837], ["C", 0.8333, 0.6667, 0.3837], ["C", 0.8333, 0.1667, 0.3837], ["Si", 1.0, 0.5, 0.3459], ["Si", 0.1667, 0.8333, 0.3459], ["Si", 0.0, 0.0, 0.3459], ["Si", 0.1667, 0.3333, 0.3459], ["Si", 0.3333, 0.6667, 0.3459], ["Si", 0.3333, 0.1667, 0.3459], ["Si", 0.5, 0.5, 0.3459], ["Si", 0.6667, 0.8333, 0.3459], ["Si", 0.5, 1.0, 0.3459], ["Si", 0.6667, 0.3333, 0.3459], ["Si", 0.8333, 0.6667, 0.3459], ["Si", 0.8333, 0.1667, 0.3459], ["C", 0.1667, 0.6667, 0.3333], ["C", 0.3333, 0.0, 0.3333], ["C", 0.1667, 0.1667, 0.3333], ["C", 0.3333, 0.5, 0.3333], ["C", 0.5, 0.8333, 0.3333], ["C", 0.5, 0.3333, 0.3333], ["C", 0.6667, 0.6667, 0.3333], ["C", 0.8333, 0.0, 0.3333], ["C", 0.6667, 0.1667, 0.3333], ["C", 0.8333, 0.5, 0.3333], ["C", 0.0, 0.8333, 0.3333], ["C", 0.0, 0.3333, 0.3333], ["H", 0.1667, 0.6667, 0.312], ["H", 0.3333, 0.0, 0.312], ["H", 0.1667, 0.1667, 0.312], ["H", 0.3333, 0.5, 0.312], ["H", 0.5, 0.8333, 0.312], ["H", 0.5, 0.3333, 0.312], ["H", 0.6667, 0.6667, 0.312], ["H", 0.8333, 0.0, 0.312], ["H", 0.6667, 0.1667, 0.312], ["H", 0.8333, 0.5, 0.312], ["H", 0.0, 0.8333, 0.312], ["H", 0.0, 0.3333, 0.312], ["Si", 0.0004, 0.5018, 0.9989], ["Si", 0.1664, 0.8307, 0.0], ["Si", 0.0007, 0.0009, 0.0], ["Si", 0.1692, 0.3338, 0.9994], ["Si", 0.3315, 0.6656, 0.0005], ["Si", 0.329, 0.1642, 0.9997], ["Si", 0.4981, 0.5036, 0.9991], ["Si", 0.672, 0.8342, 0.0001], ["Si", 0.4995, 0.0005, 0.0018], ["Si", 0.6693, 0.3331, 0.0007], ["Si", 0.8307, 0.6607, 0.999], ["Si", 0.8325, 0.1637, 0.0003], ["C", 0.1664, 0.6657, 0.0129], ["C", 0.3314, 0.9992, 0.0126], ["C", 0.1657, 0.1666, 0.0129], ["C", 0.3325, 0.5003, 0.0128], ["C", 0.5015, 0.8323, 0.0118], ["C", 0.4995, 0.3339, 0.0108], ["C", 0.6673, 0.6655, 0.0121], ["C", 0.8352, 0.0003, 0.0131], ["C", 0.6675, 0.1667, 0.0134], ["C", 0.8341, 0.4991, 0.0128], ["C", 0.9983, 0.8312, 0.0111], ["C", 0.0005, 0.3335, 0.011], ["Si", 0.1663, 0.6661, 0.0503], ["Si", 0.3325, 0.9998, 0.0502], ["Si", 0.1662, 0.1667, 0.0502], ["Si", 0.3329, 0.4999, 0.0502], ["Si", 0.5003, 0.8327, 0.0501], ["Si", 0.4997, 0.3336, 0.0496], ["Si", 0.6668, 0.6662, 0.0499], ["Si", 0.8339, 0.0002, 0.0504], ["Si", 0.6672, 0.167, 0.0506], ["Si", 0.8337, 0.5, 0.0502], ["Si", 0.9993, 0.8326, 0.0497], ["Si", 0.0002, 0.3335, 0.0496], ["C", 0.1667, 0.5, 0.0627], ["C", 0.3333, 0.8333, 0.0627], ["C", 0.1667, 1.0, 0.0627], ["C", 0.3333, 0.3333, 0.0627], ["C", 0.5, 0.6667, 0.0627], ["C", 0.5, 0.1667, 0.0627], ["C", 0.6667, 0.5, 0.0627], ["C", 0.8333, 0.8333, 0.0627], ["C", 0.6667, 1.0, 0.0627], ["C", 0.8333, 0.3333, 0.0627], ["C", 0.0, 0.6667, 0.0627], ["C", 0.0, 0.1667, 0.0627], ["Si", 0.1667, 0.5, 0.1005], ["Si", 0.3333, 0.8333, 0.1005], ["Si", 0.1667, 1.0, 0.1005], ["Si", 0.3333, 0.3333, 0.1005], ["Si", 0.5, 0.6667, 0.1005], ["Si", 0.5, 0.1667, 0.1005], ["Si", 0.6667, 0.5, 0.1005], ["Si", 0.8333, 0.8333, 0.1005], ["Si", 0.6667, 1.0, 0.1005], ["Si", 0.8333, 0.3333, 0.1005], ["Si", 0.0, 0.6667, 0.1005], ["Si", 0.0, 0.1667, 0.1005], ["C", 0.1667, 0.6667, 0.1131], ["C", 0.3333, 0.0, 0.1131], ["C", 0.1667, 0.1667, 0.1131], ["C", 0.3333, 0.5, 0.1131], ["C", 0.5, 0.8333, 0.1131], ["C", 0.5, 0.3333, 0.1131], ["C", 0.6667, 0.6667, 0.1131], ["C", 0.8333, 0.0, 0.1131], ["C", 0.6667, 0.1667, 0.1131], ["C", 0.8333, 0.5, 0.1131], ["C", 0.0, 0.8333, 0.1131], ["C", 0.0, 0.3333, 0.1131], ["Si", 0.1667, 0.6667, 0.1507], ["Si", 0.3333, 0.0, 0.1507], ["Si", 0.1667, 0.1667, 0.1507], ["Si", 0.3333, 0.5, 0.1507], ["Si", 0.5, 0.8333, 0.1507], ["Si", 0.5, 0.3333, 0.1507], ["Si", 0.6667, 0.6667, 0.1507], ["Si", 0.8333, 0.0, 0.1507], ["Si", 0.6667, 0.1667, 0.1507], ["Si", 0.8333, 0.5, 0.1507], ["Si", 0.0, 0.8333, 0.1507], ["Si", 0.0, 0.3333, 0.1507], ["C", 1.0, 0.5, 0.1632], ["C", 0.1667, 0.8333, 0.1632], ["C", 0.0, 0.0, 0.1632], ["C", 0.1667, 0.3333, 0.1632], ["C", 0.3333, 0.6667, 0.1632], ["C", 0.3333, 0.1667, 0.1632], ["C", 0.5, 0.5, 0.1632], ["C", 0.6667, 0.8333, 0.1632], ["C", 0.5, 1.0, 0.1632], ["C", 0.6667, 0.3333, 0.1632], ["C", 0.8333, 0.6667, 0.1632], ["C", 0.8333, 0.1667, 0.1632], ["Si", 1.0, 0.5, 0.201], ["Si", 0.1667, 0.8333, 0.201], ["Si", 0.0, 0.0, 0.201], ["Si", 0.1667, 0.3333, 0.201], ["Si", 0.3333, 0.6667, 0.201], ["Si", 0.3333, 0.1667, 0.201], ["Si", 0.5, 0.5, 0.201], ["Si", 0.6667, 0.8333, 0.201], ["Si", 0.5, 1.0, 0.201], ["Si", 0.6667, 0.3333, 0.201], ["Si", 0.8333, 0.6667, 0.201], ["Si", 0.8333, 0.1667, 0.201], ["C", 0.1667, 0.6667, 0.2136], ["C", 0.3333, 0.0, 0.2136], ["C", 0.1667, 0.1667, 0.2136], ["C", 0.3333, 0.5, 0.2136], ["C", 0.5, 0.8333, 0.2136], ["C", 0.5, 0.3333, 0.2136], ["C", 0.6667, 0.6667, 0.2136], ["C", 0.8333, 0.0, 0.2136], ["C", 0.6667, 0.1667, 0.2136], ["C", 0.8333, 0.5, 0.2136], ["C", 0.0, 0.8333, 0.2136], ["C", 0.0, 0.3333, 0.2136], ["H", 0.1667, 0.6667, 0.2349], ["H", 0.3333, 0.0, 0.2349], ["H", 0.1667, 0.1667, 0.2349], ["H", 0.3333, 0.5, 0.2349], ["H", 0.5, 0.8333, 0.2349], ["H", 0.5, 0.3333, 0.2349], ["H", 0.6667, 0.6667, 0.2349], ["H", 0.8333, 0.0, 0.2349], ["H", 0.6667, 0.1667, 0.2349], ["H", 0.8333, 0.5, 0.2349], ["H", 0.0, 0.8333, 0.2349], ["H", 0.0, 0.3333, 0.2349], ["O", 0.0882, 0.1089, 0.6223], ["O", 0.9302, 0.2517, 0.8072], ["O", 0.8848, 0.8058, 0.6231], ["Nb", 0.5039, 0.8273, 0.6003], ["O", 0.2445, 0.8556, 0.75], ["O", 0.5405, 0.5263, 0.5809], ["O", 0.8145, 0.4084, 0.8744], ["O", 0.1683, 0.8162, 0.9675], ["O", 0.6309, 0.9941, 0.6798], ["O", 0.2289, 0.0859, 0.9132], ["O", 0.7961, 0.3097, 0.9236], ["Nb", 0.9751, 0.184, 0.6061], ["O", 0.8317, 0.1639, 0.5791], ["O", 0.2617, 0.0131, 0.8489], ["Nb", 0.8292, 0.9732, 0.9406], ["O", 0.2062, 0.2606, 0.8609], ["Hf", 0.3787, 0.235, 0.6825], ["Nb", 0.0533, 0.9055, 0.8348], ["O", 0.3549, 0.1661, 0.5835], ["O", 0.8073, 0.5272, 0.6186], ["O", 0.187, 0.047, 0.6905], ["O", 0.616, 0.8377, 0.8718], ["Nb", 0.2605, 0.9753, 0.7198], ["O", 0.8974, 0.1107, 0.859], ["O", 0.0898, 0.8108, 0.8047], ["Nb", 0.0631, 0.928, 0.6072], ["O", 0.1316, 0.3094, 0.581], ["O", 0.31, 0.7263, 0.8744], ["O", 0.2328, 0.9676, 0.6262], ["Nb", 0.1858, 0.1806, 0.941], ["O", 0.0017, 0.5183, 0.9663], ["O", 0.1008, 0.5389, 0.7773], ["Nb", 0.259, 0.1317, 0.8757], ["O", 0.0024, 0.138, 0.926], ["O", 0.3056, 0.1566, 0.9673], ["O", 0.4315, 0.8772, 0.6303], ["O", 0.4881, 0.5235, 0.9669], ["O", 0.8185, 0.0399, 0.6301], ["Nb", 0.1947, 0.7499, 0.783], ["O", 0.4279, 0.1478, 0.7166], ["Hf", 0.8285, 0.9073, 0.873], ["O", 0.0582, 0.2477, 0.7498], ["O", 0.2037, 0.3626, 0.8065], ["O", 0.0584, 0.0655, 0.8215], ["O", 0.4381, 0.0856, 0.6624], ["O", 0.8305, 0.6771, 0.5771], ["Nb", 0.5486, 0.6224, 0.6635], ["O", 0.0014, 0.6135, 0.9162], ["O", 0.9664, 0.48, 0.5793], ["O", 0.3511, 0.6824, 0.5809], ["O", 0.065, 0.4216, 0.856], ["O", 0.1228, 0.019, 0.7392], ["Nb", 0.6494, 0.1421, 0.9449], ["O", 0.6996, 0.8444, 0.9677], ["O", 0.4704, 0.2661, 0.8765], ["Nb", 0.1803, 0.6912, 0.9409], ["O", 0.6768, 0.0037, 0.9249], ["O", 0.4782, 0.6897, 0.9171], ["O", 0.5206, 0.1697, 0.9241], ["O", 0.9417, 0.0912, 0.6949], ["Nb", 0.0501, 0.2525, 0.84], ["Nb", 0.8091, 0.3741, 0.6053], ["Nb", 0.0928, 0.1531, 0.7201], ["O", 0.1873, 0.3364, 0.9667], ["O", 0.6761, 0.3367, 0.5768], ["O", 0.5706, 0.0706, 0.8813], ["O", 0.948, 0.3247, 0.6233], ["O", 0.3544, 0.7997, 0.7985], ["O", 0.5079, 0.0152, 0.9694], ["Nb", 0.4135, 0.1509, 0.621], ["O", 0.1932, 0.5314, 0.9256], ["Hf", 0.7982, 0.9804, 0.6671], ["Nb", 0.011, 0.5426, 0.8768], ["O", 0.6126, 0.2188, 0.6214], ["O", 0.4304, 0.7076, 0.6695], ["Nb", 0.3655, 0.5351, 0.939], ["O", 0.3195, 0.6593, 0.9673], ["O", 0.498, 0.462, 0.6843], ["O", 0.5963, 0.5269, 0.6356], ["O", 0.8161, 0.1453, 0.9676], ["Nb", 0.6256, 0.2566, 0.8912], ["Nb", 0.8177, 0.4959, 0.9402], ["O", 0.8205, 0.6334, 0.9662], ["O", 0.8193, 0.8564, 0.9131], ["Nb", 0.6964, 0.6457, 0.6061], ["O", 0.6846, 0.4715, 0.9166], ["O", 0.0478, 0.9748, 0.8737], ["O", 0.3283, 0.8343, 0.9224], ["O", 0.6885, 0.3304, 0.9677], ["O", 0.9876, 0.0027, 0.5785], ["O", 0.295, 0.8536, 0.6951], ["O", 0.3717, 0.2648, 0.642], ["O", 0.0025, 0.0122, 0.9669], ["O", 0.515, 0.9843, 0.5794], ["Nb", 0.0737, 0.3512, 0.7827], ["Nb", 0.4391, 0.9049, 0.6687], ["O", 0.8511, 0.8025, 0.8428], ["O", 0.5839, 0.7377, 0.6243], ["O", 0.2554, 0.2994, 0.7058], ["O", 0.6637, 0.8254, 0.5788], ["O", 0.1355, 0.8477, 0.5797], ["Nb", 0.4691, 0.8372, 0.8917], ["O", 0.0299, 0.6846, 0.8572], ["O", 0.3173, 0.3576, 0.9224], ["O", 0.725, 0.7733, 0.6753]]}, "definitions": "The barrier for holes is the channel's valence edge less the insulator's, and that for electrons is the insulator's conduction edge less the channel's. By our own rule, the glass's valence edge passes over one filled level for every 20 anions, which in oxides usually puts it 0.2 to 0.7 eV under the highest, and with nitrogen can put it further. Its conduction edge passes over up to as many empty levels that are spread over fewer than ten atoms.", "run_times": ["r²SCAN and HSE06 on the channel's crystal (8 atoms): 8 s on 16 vCPUs (Intel Xeon).", "melt, quench and vibrations of the glass with PET-MAD, 6 runs (100 atoms): 1,700 to 2,120 s each on 4 vCPUs (AMD EPYC).", "r²SCAN relaxation of the glass in the DFT code, 6 runs (100 atoms): 446 to 1,122 s each on 16 vCPUs (AMD EPYC, Intel Xeon).", "levels of the glass in the DFT code, once with HSE06 and twice with dielectric-dependent PBE0, 6 runs (100 atoms): 338 to 763 s each on 16 vCPUs (AMD EPYC, Intel Xeon).", "melt and quench of the insulator on the channel with PET-MAD, 10 runs (273 atoms): 1,154 to 2,070 s each on 16 vCPUs (AMD EPYC).", "r²SCAN relaxation of the stack in the DFT code, 10 runs (369 atoms): 329 to 672 s each on 16 vCPUs (AMD EPYC, Intel Xeon)."]}